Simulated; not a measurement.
{"formula": "Ag2HgSnSe2S2", "space_group": "Fmm2", "property": "lattice thermal conductivity", "of": {"temperature_K": 300}, "method": {"name": "the phonons' Boltzmann equation with three-phonon, four-phonon and isotope scattering but none by electrons, and wave-like tunnelling between branches, on forces from r²SCAN+rVV10", "program": "The DFT code, phono3py 4.13 and FourPhonon 1.3, with our own scripts for the force constants", "known_error": "In our tests near 300 K, some in PBEsol, crystals that were too anharmonic for this method or had imaginary modes came out at 0.3 to 4 times the measured value."}, "notes": ["Se and S are ordered here on sites with like surroundings, over which a real sample may mix them at random. The conductivity is the ordered model's. Scattering by disorder is left out, so the disordered alloy's may be several times lower, above all where it mixes unlike masses.", "The supercells' electrons are smeared by 0.2 eV, which weakens any anomaly that comes from the Fermi surface.", "Wavevectors q are in the reciprocal axes of the conventional cell.", "The values leave out spin–orbit coupling.", "The remaining notes are on the crystal's structure and ground state.", "r²SCAN+rVV10 puts Cu's and Ag's filled d levels too high, so such a compound's gap is typically 0.6 to 1.1 eV too narrow, and can close."], "caution": "Some of these results are doubtful; see the notes after them.", "structure": {"cell": {"a": 8.166, "b": 8.421, "c": 12.063}, "sites": [["Ag", "8b", 0.25, 0.25, 0], ["Hg", "4a", 0, 0, 0.2337], ["Sn", "4a", 0, 0, 0.734], ["Se", "8c", 0, 0.2415, 0.8607], ["S", "8d", 0.2375, 0, 0.6119]], "relaxed_in": "r²SCAN+rVV10", "starting_structure": "a calculated one from the Open Quantum Materials Database"}, "values": {"conductivity_W_per_m_K": null}, "ground_state": {"method": "r²SCAN+rVV10", "program": "dft", "energy_above_hull_meV_per_atom": 33, "magnetic_order": "none"}, "notes_on_the_results": {"notes": ["The conductivity isn't settled, since at 300 K the calculated widths of its phonons are on average 16.1% of their frequencies, counting none as over 100%, and we trust this perturbation theory only up to 8%. Without four-phonon scattering, whose calculated rates are unsure once they are so high, the mean width would be 6.5%. The fitted force constants give no imaginary phonon.", "The solution itself came to 0.27 W/(m K), as a mean over directions. That and the figures below may be far off, and count as no values. In our tests, crystals that were too anharmonic mostly came out at 0.4 to 0.9 times their measured conductivities, but CuI at 4 times. The force constants were fitted to the forces in 178 randomly displaced supercells, without the long-range forces of Born charges, which need a gap.", "By direction, the solution came to 0.28 W/(m K) along a, 0.28 along b and 0.24 along c.", "In r²SCAN+rVV10 the crystal has no gap, or one of under 0.1 eV. Heat that electrons carry, which is most of a good metal's, is left out, and so is their scattering of phonons. In our test, InAs, InSb and black phosphorus, whose calculated gaps are under 0.1 eV, came within 13% of their measured conductivities. Cu, TiC and θ-TaN came within 15% of the lattice's part in published calculations that have that scattering, but W was 4 times as high. Al was about 2 to 3.5 times as high as published even without it. TiN, HfN, TaC and NbC, which were checked for their high values, were 4 to 9 times as high as published lattice parts.", "The heat capacity is 1.52 MJ/(m³ K). In displacements as large as classical thermal motion's, the cubic forces are 25% of the harmonic ones. The strongest bonds set that figure, which says little of a loosely held atom. Over all the modes, most of which carry little heat, the phonons' widths are on average 16.1% of their frequencies, and would be 6.5% without four-phonon scattering. Four-phonon collisions make 48% of the scattering of those that carry the heat.", "Half of the heat is carried by phonons below 53 cm⁻¹, and nine tenths below 148, in a spectrum that reaches 335 and whose widest gap runs from 265 to 310. Half is carried by free paths of over 1.1 nm, in modes that hold 3.3% of the heat capacity. Half is carried by phonons that are faster than 1.00 km/s, and half by those that live longer than 0.91 ps. These medians follow whichever modes still carry the heat, so more scattering can raise them.", "By frequency, in steps of 25 cm⁻¹ from zero, the shares of the heat are 28, 20, 20, 16, 4, 2, 2, 0, 1 and 3%, with 3% above 250. By branch, counted from the lowest at each wavevector, the first 6 carry 7, 9, 8, 6, 7 and 6%, and the other 18 together 57%.", "These are the 8 modes with the largest shares of the heat on this mesh of 1,260 wavevectors, each with its number of equivalent wavevectors, its frequency, speed and lifetime, and their joint share: branch 1 at q = (1/9, 0, 0), ×2, 4 cm⁻¹, 0.96 km/s, 43 ps, 1.7%; branch 4 at q = (1/9, 0, 0), ×2, 16 cm⁻¹, 3.4 km/s, 2.8 ps, 1.3%; branch 5 at q = (1/9, 0, 1/5), ×4, 25 cm⁻¹, 3.0 km/s, 1.3 ps, 1.0%; branch 4 at q = (0, 0, 1/5), ×2, 18 cm⁻¹, 3.1 km/s, 1.6 ps, 0.9%; branch 9 at q = (1/9, 2/7, 3/5), ×8, 71 cm⁻¹, 2.3 km/s, 1.1 ps, 0.7%; branch 2 at q = (0, 0, 1/5), ×2, 8 cm⁻¹, 1.3 km/s, 7.8 ps, 0.7%; branch 9 at q = (1/9, 1/7, 3/5), ×8, 64 cm⁻¹, 2.3 km/s, 1.1 ps, 0.7%; branch 9 at q = (1/9, 1/7, 4/5), ×8, 76 cm⁻¹, 2.3 km/s, 0.96 ps, 0.6%. The modes nearest Γ also stand for the longer waves that the mesh misses, so their shares, and those of the lowest frequencies, depend on the mesh. The four-phonon rates are sampled at random, so the lifetime and share of a mode that is scattered mostly that way can be far off.", "It would be 75% higher without four-phonon scattering, the same with one isotope of each element, and 1% lower by relaxation times, which treat every collision as resisting the flow. Tunnelling between modes gives 57% of it, or 0.15 W/(m K), which is left out of the shares of the heat above. In grains of 100 nm, whose walls scatter every phonon, it is 0.26 W/(m K), or 96% as much. Of the heat in those grains, tunnelling aside, half is carried below 54 cm⁻¹ and nine tenths below 149, and the lowest three branches carry 24%. With the bulk crystal's tunnelling, the conductivity within such a grain is 0.28 W/(m K) along a, 0.28 along b and 0.24 along c. Tunnelling isn't calculated again for the mean values without four-phonon scattering, with one isotope of each element and in grains, but is held at 0.15 W/(m K).", "By the fitted force constants, the lowest optical mode at Γ is 8 cm⁻¹, moving the atoms mostly along a, with 45% of its kinetic energy on Hg, 35% on Ag and 12% on Se; and the lowest mode of the waves that double the cell, at the zone-boundary point q = (0, 0, 1), is 8 cm⁻¹, with 78% of its kinetic energy on Ag and 18% on Se. Under 40 cm⁻¹ the fit can be off by tens of cm⁻¹, and can hide a weak instability.", "At 300 K its phonons are strongly damped. Heat then also shifts their frequencies, which is left out, and can change the value by a third or more.", "In its harmonic spectrum, by frozen waves, a mode at Γ or on the zone's boundary is too soft, beside the calculation's noise, to be sure of its frequency or that it's real."]}, "run_times": {"this_property": ["Drawing of randomly displaced supercells: 1 s on 4 vCPUs (Intel Xeon).", "r²SCAN+rVV10 single point, 182 runs: from 16 s (24 atoms, 32 k-points) to 80 s (40 atoms, 60 k-points) on 16 vCPUs (AMD EPYC), summing to 93 min.", "phono3py and FourPhonon, phonon Boltzmann transport with three-phonon scattering and randomly sampled four-phonon processes, after a fit of force constants to given forces (8 atoms, 1,260 three-phonon q-points): 3.7 min on 16 vCPUs (Intel Xeon).", "Together these used 26 vCPU-hours."]}}